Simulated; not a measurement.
{"formula": "CoNiAl2", "space_group": "P4/mmm", "property": "Bader charges", "method": {"name": "r²SCAN, with Bader's analysis of the density", "program": "our DFT code", "known_error": "In our tests on over 100 crystals, our DFT code's and VASP's mean charges of an element differed by 0.01 e in the median, and by about 0.3 e at most, in perchlorates, where our DFT code's match a calculation with all the electrons."}, "notes": ["A Bader charge is not an oxidation state: in a salt it's usually smaller, and in an alloy it also counts how the atoms share the space.", "Our own script averages the atoms' charges, and gives any maximum of the density on a bond between two like atoms of a non-metal or metalloid to those atoms.", "Electrons between the atoms, as in an electride, count as an atom's unless the density has a maximum there.", "The remaining notes are on the crystal's structure and ground state.", "r²SCAN can give a metal moments that are too large, or that the real one lacks, and can choose the wrong order."], "structure": {"cell": {"a": 4.012, "c": 2.896}, "sites": [["Co", "1a", 0, 0, 0], ["Ni", "1c", 0.5, 0.5, 0], ["Al", "2e", 0, 0.5, 0.5]], "relaxed_in": "r²SCAN", "starting_structure": "a calculated one from the Alexandria database"}, "values": {"mean_charges_e": {"Co": -1.96, "Ni": -1.9, "Al": 1.93}, "mean_basin_volumes_Å3": {"Co": 18.1, "Ni": 17.6, "Al": 5.5}}, "ground_state": {"method": "r²SCAN", "program": "our DFT code", "energy_above_hull_meV_per_atom": 0, "magnetic_order": "ferromagnetic"}, "run_times": {"this_property": ["Our DFT code, r²SCAN single point with Bader charges (4 atoms, 4,320 k-points, spin-polarised): 50 s on 4 vCPUs (AMD EPYC)."]}}